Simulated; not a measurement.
{"formula": "BiB3O6", "space_group": "C2", "property": "Pockels effect", "method": {"name": "r²SCAN perturbation theory for χ⁽²⁾, the Raman tensors, the Born charges and the vibrations at Γ, in a clamped cell at 0 K and at low optical frequency", "program": "The DFT code, with our own scripts for combining those by Veithen, Gonze and Ghosez's formula", "known_error": "In our tests on ten bulk crystals with gaps over 1.5 eV in r²SCAN, a main entry was typically 16% from the measured one and 0.6 to 1.3 times it, but three or four times off against films of AlN and GaN, and other entries were rougher."}, "notes": ["r is in Voigt's notation, with x along a, y along b and z normal to both. Symmetry gives the entries that aren't listed, and all change sign in the inverted crystal.", "Each largest value is over all polarisations of the light and directions of the field. The field's sense, which isn't given, is the one that makes r positive, and its parts' signs follow that.", "A field E changes the refractive index n by −n³rE/2.", "A direction in square brackets is a lattice vector's.", "The electrons' and the ions' parts are given for the six largest entries only.", "Where a cation has a lone pair, as Pb, Bi and Sn can, r²SCAN can greatly overstate the polar distortion, as it did in PbTiO₃ and Sn₂P₂S₆.", "The tests that give the known error had no compound of Bi.", "The values leave out spin–orbit coupling.", "The remaining notes are on the crystal's structure and ground state.", "A real form can lie above another if it is made at high pressure or temperature. DFT can also misrank two forms, as r²SCAN puts rutile above anatase, and hcp Co above bcc.", "With spin–orbit coupling a gap in r²SCAN is usually too narrow, so it needn't be nearer the real one than the gap without."], "structure": {"cell": {"a": 7.09, "b": 5.079, "c": 6.546, "beta": 105.24}, "sites": [["Bi", "2a", 0, 0, 0], ["B", "2b", 0, 0.7148, 0.5], ["B", "4c", 0.2485, 0.5587, 0.3051], ["O", "4c", 0.0928, 0.8897, 0.6829], ["O", "4c", 0.1478, 0.5491, 0.4519], ["O", "4c", 0.2084, 0.7034, 0.1227]], "relaxed_in": "r²SCAN", "starting_structure": "a measured one from the Crystallography Open Database"}, "values": {"largest_r_pm_per_V": 5.4, "largest_n3r_pm_per_V": 34.0, "largest_n3r_over_the_permittivity_along_the_field_pm_per_V": 4.31, "of_the_largest_r": {"light_polarised": "at θ = 67° from z and φ = 132° from x", "field": "at θ = 65° from z and φ = 146° from x", "electrons_part_pm_per_V": 0.31, "ions_part_pm_per_V": 5.09, "clamped_permittivity_along_the_field": 11.1, "vibrations_that_give_most": [{"frequency_cm-1": 134, "part_pm_per_V": 1.4, "kinetic_energy": "54% on O, 31% on Bi and 15% on B"}, {"frequency_cm-1": 140, "part_pm_per_V": 1.37, "kinetic_energy": "78% on O, 11% on Bi and 11% on B"}, {"frequency_cm-1": 195, "part_pm_per_V": 0.64, "kinetic_energy": "65% on O, 24% on Bi and 11% on B"}]}, "of_the_largest_n3r_over_the_permittivity": {"light_polarised": "along [1 1 −1]", "field": "at θ = 84° from z and φ = −106° from x", "refractive_index": 1.889, "r_pm_per_V": 3.95, "electrons_part_pm_per_V": 0.3, "ions_part_pm_per_V": 3.66, "clamped_permittivity_along_the_field": 6.19, "vibrations_that_give_most": [{"frequency_cm-1": 195, "part_pm_per_V": 1.07, "kinetic_energy": "65% on O, 24% on Bi and 11% on B"}, {"frequency_cm-1": 165, "part_pm_per_V": 0.6, "kinetic_energy": "81% on O and 10% on Bi"}]}, "r_pm_per_V": {"r61": -3.49, "r12": -2.4, "r41": 2.1, "r22": -2.1, "r63": 1.91, "r32": -1.4, "r52": 1.28, "r43": -1.24}, "electrons_parts_pm_per_V": {"r61": 0.31, "r12": 0.33, "r41": 0.89, "r22": 0.92, "r63": 0.83, "r32": 0.24}, "ions_parts_pm_per_V": {"r61": -3.8, "r12": -2.73, "r41": 1.22, "r22": -3.02, "r63": 1.08, "r32": -1.65}, "refractive_indices_for_light_polarised": {"along b": 1.756, "at θ = 35° from z and φ = 0° from x": 1.775, "at θ = 55° from z and φ = 180° from x": 1.922}}, "measured": ["Measured: refractive index 1.919 (single crystal, greatest principal value).", "Measured: refractive index 1.784 (single crystal, at 1064 nm, middle principal value, 298 K)."], "ground_state": {"method": "r²SCAN", "program": "dft", "energy_above_hull_meV_per_atom": 12, "magnetic_order": "none"}, "notes_on_the_results": {"notes": ["The electrons' response keeps r²SCAN's own gap, which is about 4.6 eV on its k-mesh, though a mesh can miss the band edges. The cell is clamped, as above its acoustic resonances, so the part that a piezoelectric strain adds is left out.", "The product n³r is largest for about the same light and field as r.", "The remaining notes are on the crystal's structure and ground state.", "The crystal lies 12 meV per atom above another structure of this formula, one from the Materials Project in space group Pca2_1.", "Without spin–orbit coupling, a wide gap in r²SCAN of an oxide of Bi is typically within about 10% of the measured edge of absorption."]}, "run_times": {"this_property": ["r²SCAN DFPT Raman tensors and χ⁽²⁾ with their ground state (10 atoms, 48 k-points, 100-point k-mesh for the density and further k-points of its own for the field's response): 17 s on 16 vCPUs (AMD EPYC).", "r²SCAN DFPT Γ-point phonons, permittivity and Born charges with their ground state (10 atoms, 96 k-points, further k-points of its own for the field's response): 63 s on 4 vCPUs (Intel Xeon).", "Together these used 8.7 vCPU-minutes."]}}